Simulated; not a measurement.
{"formula": "HfZnAl", "space_group": "Imma", "property": "orbital make-up of the electronic states", "method": {"name": "r²SCAN, with Löwdin's projections of the states", "program": "our DFT code", "known_error": "In our tests on 61 crystals, our DFT code and VASP agreed within 0.05 eV on a centre and 1 point on a share nine times in ten, but another choice of orbitals often changes a share by 10 to 60% of itself, and typically moves a centre by 0.1 eV, or by 0.3 for an early metal's d and 0.7 for a metal's p."}, "notes": ["Our DFT code projects the states on free atoms' orbitals, made orthogonal by Löwdin's method, and our own script averages over energy, so counts and shares are approximate.", "A shell's centre is the mean energy of the middle 80% of its filled states, over all its element's atoms, and its marks are the means around their 10% and 90% points. Its count includes its share of the bonds, so a formally empty shell has one too.", "In our tests against measurement (in arXiv:1505.05245 and arXiv:2007.11150), r²SCAN put the d states of Zn and Cd 1.6 to 3.2 eV too high.", "Energies are from the Fermi level, and states are counted down to −17 eV. A shell may have gaps between its marks, so its centre is a mean and needn't be a level. Weight in a distant band can pull a mark far out, and the centre too.", "Densities of states are of both spins, and are converged to about 5%, except beside narrow peaks and in dips. Those at the Fermi level are averaged over about 0.1 eV, so beside a steep edge they take in its tail.", "The rest of the states lies in shells that aren't named, such as most elements' outer s, or in no orbital, as between the atoms. Most metals' empty p shells aren't projected on, so their neighbours' counts and shares take in part of that weight.", "These states are calculated without spin–orbit coupling, which would split Hf 5d."], "caution": "The crystal's structure or ground state is in some doubt; see the notes after the results.", "values": {"filled_shells": {"Hf 5d": {"electrons_per_atom": 3.3, "centre_eV": -1.71, "lower_mark_eV": -5.4, "upper_mark_eV": -0.3}, "Zn 3d": {"electrons_per_atom": 9.9, "centre_eV": -7.54, "lower_mark_eV": -8.0, "upper_mark_eV": -7.1}, "Al 3p": {"electrons_per_atom": 2.8, "centre_eV": -3.49, "lower_mark_eV": -7.6, "upper_mark_eV": -0.8}}, "states_at_the_fermi_level_per_eV_per_atom": 0.51, "mean_states_per_eV_per_atom_in_ranges_from_the_fermi_level": {"−1.5 to 0 eV": 0.62, "−0.3 to 0 eV": 0.63, "0 to 0.3 eV": 0.45, "0 to 1.5 eV": 0.32}, "shares_at_the_fermi_level_percent": {"Hf 5d": 72, "Al 3p": 13, "Zn 3d": 1, "the rest": 14}, "states_at_the_fermi_level_per_eV_per_atom_of_its_element": {"Hf 5d": 1.09, "Zn 3d": 0.02, "Al 3p": 0.19}}, "structure": {"cell": {"a": 5.152, "b": 5.255, "c": 7.328}, "sites": [["Hf", "4e", 0, 0.25, 0.6268], ["Zn", "4c", 0.25, 0.25, 0.25], ["Al", "4a", 0, 0, 0]], "relaxed_in": "r²SCAN", "starting_structure": "a calculated one from the Materials Project"}, "ground_state": {"method": "r²SCAN", "program": "our DFT code", "energy_above_hull_meV_per_atom": 0, "magnetic_order": "antiferromagnetic", "kind_of_order_is_decided_in_this_method": false}, "notes_on_the_results": {"notes": ["Within 1.5 eV of the Fermi level the density of states, per eV and atom and averaged over about 0.1 eV, is highest (0.80) at −0.35 eV. It stays above half of that from −2.73 to +0.23 eV, which reaches beyond those 1.5 eV. Within 1.5 eV of the Fermi level it is lowest (0.060) at +0.95 eV.", "The remaining notes are on the crystal's structure and ground state.", "The magnetic order is undecided, since the lowest states are too close to rank with confidence. Only some starts reach its moments, and DFT often gives such a metal moments that the real one lacks, so this one's may not be real.", "Spin–orbit coupling takes the ground state's density of states at the Fermi level from 0.51 to 0.62 per eV per atom.", "The moments vanish in a run with spin–orbit coupling, so the magnetic order that is given may exist only without it."]}, "run_times": {"this_property": ["Our DFT code, r²SCAN single point with density of states, 2 runs (12 atoms, 256 k-points, 2,048-point k-mesh for the density of states, spin-polarised): 76 to 83 s each on 16 vCPUs (AMD EPYC)."]}}